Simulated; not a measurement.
{"formula": "Ta5B6", "space_group": "Cmmm", "property": "dilute substitutional solute", "of": {"solute": "P"}, "method": {"name": "r²SCAN supercell, relaxed in a fixed cell and corrected for its strain", "program": "dft", "known_error": "In pure non-magnetic metals, plain r²SCAN missed 22 measured heats of solution by 0.13 eV on average and up to 0.5, 32 changes of volume by 0.6 Å³ and up to 3.8, with transition metals' the worst, and 18 bindings with a vacancy by 0.07 eV and up to 0.2, and all three heats at saturation were 0.3 to 0.7 eV too high; no compound was checked."}, "notes": ["One atom of P took the place of one of B or Ta in a supercell of 99 atoms that repeats every 9.4 Å, and the atoms were relaxed in the fixed cell. Each of six unlike sites was calculated.", "An element's sites are numbered in the order in which the structure lists them.", "The values leave out spin–orbit coupling."], "structure": {"cell": {"a": 3.142, "b": 22.657, "c": 3.288}, "sites": [["Ta", "2a", 0, 0, 0], ["Ta", "4i", 0, 0.3857, 0], ["Ta", "4j", 0, 0.1943, 0.5], ["B", "4i", 0, 0.2733, 0], ["B", "4j", 0, 0.0825, 0.5], ["B", "4j", 0, 0.4604, 0.5]], "relaxed_in": "r²SCAN", "starting_structure": "a measured one from the Crystallography Open Database"}, "values": {"replaces": "B", "site": ["B", "4i", 0, 0.2733, 0], "heat_of_solution_from_its_element_eV": 1.28, "chemical_potential_of_the_replaced_atom_for_that_heat_from_its_element_eV": -0.49, "heat_of_solution_at_saturation_eV": 2.05, "change_of_volume_Å3_per_solute_atom": 6.0}, "ground_state": {"method": "r²SCAN", "program": "dft", "energy_above_hull_meV_per_atom": 0, "magnetic_order": "none"}, "notes_on_the_results": {"notes": ["Its heat of solution on B1 is 1.28 eV, counted from black P (space group Cmce; measured enthalpies usually start from red P or else from white P, which lies higher). That is for the growth of the host that favours the solute most, with a chemical potential, counted from the element at 0 K, of −0.49 eV for B, in equilibrium with solid TaB from the Materials Project. The heat would be 1.84 eV on B2, 2.90 eV on Ta2, 2.92 eV on B3, 3.46 eV on Ta3 and 4.47 eV on Ta1, in the growth that favours each. So those differences needn't be site preferences. The P prefers the site of B1 to that of Ta2 by 1.66 eV where the host is grown poorest in B, and the site of B1 to that of Ta2 by 1.60 eV where it is poorest in Ta. At saturation the heat on B1 is 2.05 eV, with chemical potentials, counted from the elements at 0 K, of −0.75 eV for P and −0.46 eV for B, in equilibrium with solid Ta₃B₄ from the Materials Project and solid TaP from the Materials Project. The higher the heat at saturation, the less dissolves.", "With the P on B1, relaxing moves the nearest atoms: 2 B by 0.12 Å outwards. The P ends 0.06 Å off the site, and as nearest neighbours has 2 B at 2.05 Å and 4 Ta at 2.43 Å. By the cell's stress and the host's bulk modulus, each atom of P would swell the crystal by 6.0 Å³, or 56% of a mean atom's volume. For the fixed cell's strain, 0.02 eV has been taken off its energy there. This state has no moments, and no run started with one on the solute.", "On B2 the P would change the volume by +6.1 Å³, and has 2 B at 2.00 Å. On Ta2 it would change the volume by +1.4 Å³, ends 0.74 Å off the site, and has 1 B at 1.97 Å. On B3 it would change the volume by +6.9 Å³, and has 3 B at 1.93 to 1.99 Å. On Ta3 it would change the volume by +1.5 Å³, ends 0.70 Å off the site, and has 1 B at 1.99 Å.", "No site between the atoms was calculated. Each cell was relaxed again after the P had been pushed 0.3 Å off its place, so that no symmetry could hold it. That lowered the cell's energy by 0.89 eV for the lone P on Ta1, and the results above are for that form. A lower form may still have been missed. Zero-point motion and the entropy of vibrations are left out."]}, "run_times": {"this_property": ["Choice of a supercell: 3 s on 16 vCPUs (AMD EPYC).", "r²SCAN single point, 17 runs: from 28 s (11 atoms, 1,296 k-points) to 4.5 min (99 atoms, 144 k-points) on 16 vCPUs (AMD EPYC), summing to 30 min.", "r²SCAN relaxation in a fixed cell, 19 runs (99 atoms, 3×3×3 k-mesh): from 34 s (5 steps) to 2.6 min (7 steps) on 16 vCPUs (AMD EPYC), summing to 26 min.", "Together these used 15 vCPU-hours.", "Its runs, timed or not, include those on the perfect crystal, but not any shared ones behind its elements' energies and its competing phases."]}}